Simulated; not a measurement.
{"formula": "La2Mg4RuCu", "space_group": "Amm2", "property": "electric field gradients and quadrupole couplings", "method": {"name": "r²SCAN", "program": "dft", "known_error": "In our tests on 74 crystals, 83 quadrupole couplings of various elements lay typically 10% from the measured ones, and within 25% four times in five, though small ones can be far off."}, "notes": ["The gradients are for atoms at rest. Vzz is the tensor's principal value of largest size. A coupling is the size of eQVzz/h, for the isotope's tabulated quadrupole moment Q (Stone, IAEA, INDC(NDS)-0833, 2021). A site's number counts its element's sites in the structure's order."], "caution": "Some of these results are doubtful; see the notes after them.", "values": {"sites": {"La1": {"Vzz_1e21_V_per_m2": 14.7, "asymmetry": 0.48, "isotope": "139La", "quadrupole_coupling_size_MHz": 73.4, "highest_NQR_line_MHz": 15.4}, "La2": {"Vzz_1e21_V_per_m2": -6.0, "asymmetry": 0.01, "isotope": "139La", "quadrupole_coupling_size_MHz": 29.9, "highest_NQR_line_MHz": 6.4}, "Mg1": {"Vzz_1e21_V_per_m2": 1.08, "asymmetry": 0.38, "isotope": "25Mg", "quadrupole_coupling_size_MHz": 5.19, "highest_NQR_line_MHz": 1.52}, "Mg2": {"Vzz_1e21_V_per_m2": -1.01, "asymmetry": 0.07, "isotope": "25Mg", "quadrupole_coupling_size_MHz": 4.84, "highest_NQR_line_MHz": 1.45}, "Ru": {"Vzz_1e21_V_per_m2": 13.0, "asymmetry": 0.66, "isotope": "101Ru", "quadrupole_coupling_size_MHz": 144, "highest_NQR_line_MHz": 40.3}, "Cu": {"Vzz_1e21_V_per_m2": 5.41, "asymmetry": 0.02, "Vzz_axis": "along c (towards a neighbouring La)", "isotope": "63Cu", "quadrupole_coupling_size_MHz": 28.8, "highest_NQR_line_MHz": 14.4}}}, "structure": {"cell": {"a": 8.088, "b": 4.509, "c": 10.247}, "sites": [["La", "2a", 0, 0, 0], ["La", "2b", 0.5, 0, 0.1005], ["Mg", "4c", 0.1957, 0, 0.7007], ["Mg", "4c", 0.3008, 0, 0.385], ["Ru", "2a", 0, 0, 0.2327], ["Cu", "2b", 0.5, 0, 0.815]], "relaxed_in": "r²SCAN", "starting_structure": "a calculated one from the Open Quantum Materials Database"}, "ground_state": {"method": "r²SCAN", "program": "dft", "energy_above_hull_meV_per_atom": 4, "magnetic_order": "none"}, "notes_on_the_results": {"notes": ["By Löwdin's projections, Cu's d orbitals hold 9.78 electrons, and dxy + dx²−y² − (dxz + dyz)/2 − dz² is +0.03, with z along the axis of Vzz. These counts move charge from anions to cations, so they compare only between sites with like neighbours, and to about 0.03 electron. A positive imbalance makes Vzz more positive, but uneven p orbitals, which aren't counted, often outweigh it.", "At La1, La2, Mg1, Mg2 and Ru, a coarser mesh of k-points may change the gradient by up to a quarter, or by 0.04 × 10²¹ V/m² where it is small.", "The remaining notes are on the crystal's structure and ground state.", "The crystal's relaxation moved far from the starting structure."]}, "run_times": {"this_property": ["r²SCAN single point with electric field gradients, 2 runs (8 atoms): 22 s (1,024 k-points) and 29 s (2,160 k-points) on 16 vCPUs (AMD EPYC).", "r²SCAN single point (8 atoms, 480 k-points): 41 s on 4 vCPUs (AMD EPYC).", "Together these used 16 vCPU-minutes."]}}